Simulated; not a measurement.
{"series": "dissociative adsorption, as the cover of the other sites changes (reaction: Si₂H₆(g) → Si₂H₅* + H*; crystal: Ge; face: (001)-2×1; at the two atoms of one dimer (bare Ge and bare Ge))", "what_changes": "the cover of the other sites", "about": "These values are gathered from the members' own records, and the series may have further members that aren't given here. A pair of members is compared in the methods that have both. The methods disagree on it if two put it in opposite orders, each by more than any stated margin, and it's otherwise too close to tell if one is within that margin. Signs are counted likewise. A percentage is null where the mean size is within the margin. Agreement between methods doesn't show that they're right.", "quantities": [{"quantity": "the barrier from the lowest earlier minimum on the surface to the saddle, in eV", "methods_and_checks": [{"for": ["Cl", "H"], "about": "Plane-wave PAW DFT on slabs in the DFT code, with no zero-point terms. A learned potential proposed the structures, r²SCAN+rVV10 converged them, and any other method is a single point on those. This sort of step missed our check against measurements. Against 3 measured activation energies of hydrides' and HCl's sticking on Si(001) and Ge(001), with zero-point terms added and the lowest of our mechanisms for each, r²SCAN+rVV10 was off by 0.33 eV on average (98% of their mean size), and too low in each. On the same structures the error was 0.26 eV (77%) in HSE06-D3(BJ), 0.21 eV (62%) in rev-vdW-DF2, 0.19 eV (57%) in RPBE. An apparent activation energy of sticking is only a rough measure of the saddle's energy from the gas. RPBE has no dispersion term, so can put a state that dispersion binds, as it does a large adsorbed molecule, far too high. The methods' agreement is therefore also counted without it. A value “on a cluster” is a hybrid's on the slab, corrected to the named method on a cluster that is cut from it, and so isn't independent of that hybrid's."}, {"for": ["none"], "about": "Plane-wave PAW DFT on slabs in the DFT code, with no zero-point terms. A learned potential proposed the structures, r²SCAN+rVV10 converged them, and any other method is a single point on those. This sort of step missed our check against measurements. Against 3 measured activation energies of hydrides' and HCl's sticking on Si(001) and Ge(001), with zero-point terms added and the lowest of our mechanisms for each, r²SCAN+rVV10 was off by 0.33 eV on average (98% of their mean size), and too low in each. On the same structures the error was 0.26 eV (77%) in HSE06-D3(BJ), 0.21 eV (62%) in rev-vdW-DF2, 0.19 eV (57%) in RPBE. An apparent activation energy of sticking is only a rough measure of the saddle's energy from the gas. RPBE has no dispersion term, so can put a state that dispersion binds, as it does a large adsorbed molecule, far too high. The methods' agreement is therefore also counted without it."}], "members": [{"member": "Cl", "r²SCAN+rVV10": 0.78, "HSE06-D3(BJ)": 0.81, "rev-vdW-DF2": 0.87, "RPBE": 0.6, "ωB97M-V on a cluster": 0.97}, {"member": "H", "r²SCAN+rVV10": 0.47, "HSE06-D3(BJ)": 0.56, "rev-vdW-DF2": 0.61, "RPBE": 0.4, "ωB97M-V on a cluster": 0.72}, {"member": "none", "r²SCAN+rVV10": 0.49, "HSE06-D3(BJ)": 0.63, "rev-vdW-DF2": 0.57, "RPBE": 0.33}], "agreement": {"margin": 0.03, "all methods but RPBE and ωB97M-V on a cluster": {"on_each_member's_sign": {"agree": 3, "disagree": 0}, "on_each_pair's_order": {"agree": 2, "disagree": 1}}, "all methods": {"on_each_member's_sign": {"agree": 3, "disagree": 0}, "on_each_pair's_order": {"agree": 2, "disagree": 1}}, "HSE06-D3(BJ) against r²SCAN+rVV10": {"on_each_member's_sign": {"agree": 3, "disagree": 0}, "on_each_pair's_order": {"agree": 2, "disagree": 0, "too_close_to_tell": 1}, "mean_difference": 0.0867, "mean_absolute_difference_as_percent_of_the_mean_size": 14.9, "mean_absolute_difference_in_changes_between_members_as_percent_of_their_mean_size": 35.5}, "rev-vdW-DF2 against r²SCAN+rVV10": {"on_each_member's_sign": {"agree": 3, "disagree": 0}, "on_each_pair's_order": {"agree": 2, "disagree": 0, "too_close_to_tell": 1}, "mean_difference": 0.103, "mean_absolute_difference_as_percent_of_the_mean_size": 17.8, "mean_absolute_difference_in_changes_between_members_as_percent_of_their_mean_size": 19.4}, "RPBE against r²SCAN+rVV10": {"on_each_member's_sign": {"agree": 3, "disagree": 0}, "on_each_pair's_order": {"agree": 2, "disagree": 0, "too_close_to_tell": 1}, "mean_difference": -0.137, "mean_absolute_difference_as_percent_of_the_mean_size": 23.6, "mean_absolute_difference_in_changes_between_members_as_percent_of_their_mean_size": 35.5}, "ωB97M-V on a cluster against r²SCAN+rVV10": {"on_each_member's_sign": {"agree": 2, "disagree": 0}, "on_each_pair's_order": {"agree": 1, "disagree": 0}, "mean_difference": 0.22, "mean_absolute_difference_as_percent_of_the_mean_size": 35.2, "mean_absolute_difference_in_changes_between_members_as_percent_of_their_mean_size": 19.4}}}, {"quantity": "the largest rise on the whole way from the reactants to the products, any desorption included, in eV", "methods_and_checks": [{"for": ["Cl", "H"], "about": "Plane-wave PAW DFT on slabs in the DFT code, with no zero-point terms. A learned potential proposed the structures, r²SCAN+rVV10 converged them, and any other method is a single point on those. This sort of step missed our check against measurements. Against 3 measured activation energies of hydrides' and HCl's sticking on Si(001) and Ge(001), with zero-point terms added and the lowest of our mechanisms for each, r²SCAN+rVV10 was off by 0.33 eV on average (98% of their mean size), and too low in each. On the same structures the error was 0.26 eV (77%) in HSE06-D3(BJ), 0.21 eV (62%) in rev-vdW-DF2, 0.19 eV (57%) in RPBE. An apparent activation energy of sticking is only a rough measure of the saddle's energy from the gas. RPBE has no dispersion term, so can put a state that dispersion binds, as it does a large adsorbed molecule, far too high. The methods' agreement is therefore also counted without it. A value “on a cluster” is a hybrid's on the slab, corrected to the named method on a cluster that is cut from it, and so isn't independent of that hybrid's."}, {"for": ["none"], "about": "Plane-wave PAW DFT on slabs in the DFT code, with no zero-point terms. A learned potential proposed the structures, r²SCAN+rVV10 converged them, and any other method is a single point on those. This sort of step missed our check against measurements. Against 3 measured activation energies of hydrides' and HCl's sticking on Si(001) and Ge(001), with zero-point terms added and the lowest of our mechanisms for each, r²SCAN+rVV10 was off by 0.33 eV on average (98% of their mean size), and too low in each. On the same structures the error was 0.26 eV (77%) in HSE06-D3(BJ), 0.21 eV (62%) in rev-vdW-DF2, 0.19 eV (57%) in RPBE. An apparent activation energy of sticking is only a rough measure of the saddle's energy from the gas. RPBE has no dispersion term, so can put a state that dispersion binds, as it does a large adsorbed molecule, far too high. The methods' agreement is therefore also counted without it."}], "members": [{"member": "Cl", "r²SCAN+rVV10": 0.78, "HSE06-D3(BJ)": 0.81, "rev-vdW-DF2": 0.87, "RPBE": 0.7, "ωB97M-V on a cluster": 0.97}, {"member": "H", "r²SCAN+rVV10": 0.47, "HSE06-D3(BJ)": 0.56, "rev-vdW-DF2": 0.61, "RPBE": 0.67, "ωB97M-V on a cluster": 0.72}, {"member": "none", "r²SCAN+rVV10": 0.49, "HSE06-D3(BJ)": 0.63, "rev-vdW-DF2": 0.57, "RPBE": 0.72}], "agreement": {"margin": 0.03, "all methods but RPBE and ωB97M-V on a cluster": {"on_each_member's_sign": {"agree": 3, "disagree": 0}, "on_each_pair's_order": {"agree": 2, "disagree": 1}}, "all methods": {"on_each_member's_sign": {"agree": 3, "disagree": 0}, "on_each_pair's_order": {"agree": 0, "disagree": 1, "too_close_to_tell": 2}}, "HSE06-D3(BJ) against r²SCAN+rVV10": {"on_each_member's_sign": {"agree": 3, "disagree": 0}, "on_each_pair's_order": {"agree": 2, "disagree": 0, "too_close_to_tell": 1}, "mean_difference": 0.0867, "mean_absolute_difference_as_percent_of_the_mean_size": 14.9, "mean_absolute_difference_in_changes_between_members_as_percent_of_their_mean_size": 35.5}, "rev-vdW-DF2 against r²SCAN+rVV10": {"on_each_member's_sign": {"agree": 3, "disagree": 0}, "on_each_pair's_order": {"agree": 2, "disagree": 0, "too_close_to_tell": 1}, "mean_difference": 0.103, "mean_absolute_difference_as_percent_of_the_mean_size": 17.8, "mean_absolute_difference_in_changes_between_members_as_percent_of_their_mean_size": 19.4}, "RPBE against r²SCAN+rVV10": {"on_each_member's_sign": {"agree": 3, "disagree": 0}, "on_each_pair's_order": {"agree": 0, "disagree": 0, "too_close_to_tell": 3}, "mean_difference": 0.117, "mean_absolute_difference_as_percent_of_the_mean_size": 29.3, "mean_absolute_difference_in_changes_between_members_as_percent_of_their_mean_size": 100.0}, "ωB97M-V on a cluster against r²SCAN+rVV10": {"on_each_member's_sign": {"agree": 2, "disagree": 0}, "on_each_pair's_order": {"agree": 1, "disagree": 0}, "mean_difference": 0.22, "mean_absolute_difference_as_percent_of_the_mean_size": 35.2, "mean_absolute_difference_in_changes_between_members_as_percent_of_their_mean_size": 19.4}}}, {"quantity": "the saddle's energy from the gas, in eV", "methods_and_checks": [{"for": ["Cl", "H"], "about": "Plane-wave PAW DFT on slabs in the DFT code, with no zero-point terms. A learned potential proposed the structures, r²SCAN+rVV10 converged them, and any other method is a single point on those. This sort of step missed our check against measurements. Against 3 measured activation energies of hydrides' and HCl's sticking on Si(001) and Ge(001), with zero-point terms added and the lowest of our mechanisms for each, r²SCAN+rVV10 was off by 0.33 eV on average (98% of their mean size), and too low in each. On the same structures the error was 0.26 eV (77%) in HSE06-D3(BJ), 0.21 eV (62%) in rev-vdW-DF2, 0.19 eV (57%) in RPBE. An apparent activation energy of sticking is only a rough measure of the saddle's energy from the gas. RPBE has no dispersion term, so can put a state that dispersion binds, as it does a large adsorbed molecule, far too high. The methods' agreement is therefore also counted without it. A value “on a cluster” is a hybrid's on the slab, corrected to the named method on a cluster that is cut from it, and so isn't independent of that hybrid's."}, {"for": ["none"], "about": "Plane-wave PAW DFT on slabs in the DFT code, with no zero-point terms. A learned potential proposed the structures, r²SCAN+rVV10 converged them, and any other method is a single point on those. This sort of step missed our check against measurements. Against 3 measured activation energies of hydrides' and HCl's sticking on Si(001) and Ge(001), with zero-point terms added and the lowest of our mechanisms for each, r²SCAN+rVV10 was off by 0.33 eV on average (98% of their mean size), and too low in each. On the same structures the error was 0.26 eV (77%) in HSE06-D3(BJ), 0.21 eV (62%) in rev-vdW-DF2, 0.19 eV (57%) in RPBE. An apparent activation energy of sticking is only a rough measure of the saddle's energy from the gas. RPBE has no dispersion term, so can put a state that dispersion binds, as it does a large adsorbed molecule, far too high. The methods' agreement is therefore also counted without it."}], "members": [{"member": "Cl", "r²SCAN+rVV10": -0.17, "HSE06-D3(BJ)": -0.29, "rev-vdW-DF2": 0.01, "RPBE": 0.7, "ωB97M-V on a cluster": -0.06}, {"member": "H", "r²SCAN+rVV10": -0.01, "HSE06-D3(BJ)": -0.11, "rev-vdW-DF2": 0.16, "RPBE": 0.67, "ωB97M-V on a cluster": 0.11}, {"member": "none", "r²SCAN+rVV10": -0.06, "HSE06-D3(BJ)": -0.13, "rev-vdW-DF2": 0.14, "RPBE": 0.72}], "agreement": {"margin": 0.03, "all methods but RPBE and ωB97M-V on a cluster": {"on_each_member's_sign": {"agree": 0, "disagree": 2, "too_close_to_tell": 1}, "on_each_pair's_order": {"agree": 2, "disagree": 0, "too_close_to_tell": 1}}, "all methods": {"on_each_member's_sign": {"agree": 0, "disagree": 3}, "on_each_pair's_order": {"agree": 0, "disagree": 1, "too_close_to_tell": 2}}, "HSE06-D3(BJ) against r²SCAN+rVV10": {"on_each_member's_sign": {"agree": 2, "disagree": 0, "too_close_to_tell": 1}, "on_each_pair's_order": {"agree": 2, "disagree": 0, "too_close_to_tell": 1}, "mean_difference": -0.0967, "mean_absolute_difference_as_percent_of_the_mean_size": 120.8, "mean_absolute_difference_in_changes_between_members_as_percent_of_their_mean_size": 31.2}, "rev-vdW-DF2 against r²SCAN+rVV10": {"on_each_member's_sign": {"agree": 0, "disagree": 1, "too_close_to_tell": 2}, "on_each_pair's_order": {"agree": 2, "disagree": 0, "too_close_to_tell": 1}, "mean_difference": 0.183, "mean_absolute_difference_as_percent_of_the_mean_size": 229.2, "mean_absolute_difference_in_changes_between_members_as_percent_of_their_mean_size": 18.8}, "RPBE against r²SCAN+rVV10": {"on_each_member's_sign": {"agree": 0, "disagree": 2, "too_close_to_tell": 1}, "on_each_pair's_order": {"agree": 0, "disagree": 1, "too_close_to_tell": 2}, "mean_difference": 0.777, "mean_absolute_difference_as_percent_of_the_mean_size": 970.8, "mean_absolute_difference_in_changes_between_members_as_percent_of_their_mean_size": 118.7}, "ωB97M-V on a cluster against r²SCAN+rVV10": {"on_each_member's_sign": {"agree": 1, "disagree": 0, "too_close_to_tell": 1}, "on_each_pair's_order": {"agree": 1, "disagree": 0}, "mean_difference": 0.115, "mean_absolute_difference_as_percent_of_the_mean_size": 127.8, "mean_absolute_difference_in_changes_between_members_as_percent_of_their_mean_size": 6.2}}}, {"quantity": "the adsorption energy, in eV", "methods_and_checks": [{"for": ["Cl", "H"], "about": "Plane-wave PAW DFT on slabs in the DFT code, with no zero-point terms. A learned potential proposed the structures, r²SCAN+rVV10 converged them, and any other method is a single point on those. This sort of step missed our check against measurements. Against 3 measured activation energies of hydrides' and HCl's sticking on Si(001) and Ge(001), with zero-point terms added and the lowest of our mechanisms for each, r²SCAN+rVV10 was off by 0.33 eV on average (98% of their mean size), and too low in each. On the same structures the error was 0.26 eV (77%) in HSE06-D3(BJ), 0.21 eV (62%) in rev-vdW-DF2, 0.19 eV (57%) in RPBE. An apparent activation energy of sticking is only a rough measure of the saddle's energy from the gas. RPBE has no dispersion term, so can put a state that dispersion binds, as it does a large adsorbed molecule, far too high. The methods' agreement is therefore also counted without it. A value “on a cluster” is a hybrid's on the slab, corrected to the named method on a cluster that is cut from it, and so isn't independent of that hybrid's."}, {"for": ["none"], "about": "Plane-wave PAW DFT on slabs in the DFT code, with no zero-point terms. A learned potential proposed the structures, r²SCAN+rVV10 converged them, and any other method is a single point on those. This sort of step missed our check against measurements. Against 3 measured activation energies of hydrides' and HCl's sticking on Si(001) and Ge(001), with zero-point terms added and the lowest of our mechanisms for each, r²SCAN+rVV10 was off by 0.33 eV on average (98% of their mean size), and too low in each. On the same structures the error was 0.26 eV (77%) in HSE06-D3(BJ), 0.21 eV (62%) in rev-vdW-DF2, 0.19 eV (57%) in RPBE. An apparent activation energy of sticking is only a rough measure of the saddle's energy from the gas. RPBE has no dispersion term, so can put a state that dispersion binds, as it does a large adsorbed molecule, far too high. The methods' agreement is therefore also counted without it."}], "members": [{"member": "Cl", "r²SCAN+rVV10": -0.95, "HSE06-D3(BJ)": -1.09, "rev-vdW-DF2": -0.86, "RPBE": 0.1, "ωB97M-V on a cluster": -1.03}, {"member": "H", "r²SCAN+rVV10": -0.48, "HSE06-D3(BJ)": -0.67, "rev-vdW-DF2": -0.44, "RPBE": 0.27, "ωB97M-V on a cluster": -0.62}, {"member": "none", "r²SCAN+rVV10": -0.54, "HSE06-D3(BJ)": -0.75, "rev-vdW-DF2": -0.43, "RPBE": 0.39}], "agreement": {"margin": 0.03, "all methods but RPBE and ωB97M-V on a cluster": {"on_each_member's_sign": {"agree": 3, "disagree": 0}, "on_each_pair's_order": {"agree": 2, "disagree": 0, "too_close_to_tell": 1}}, "all methods": {"on_each_member's_sign": {"agree": 0, "disagree": 3}, "on_each_pair's_order": {"agree": 2, "disagree": 1}}, "HSE06-D3(BJ) against r²SCAN+rVV10": {"on_each_member's_sign": {"agree": 3, "disagree": 0}, "on_each_pair's_order": {"agree": 3, "disagree": 0}, "mean_difference": -0.18, "mean_absolute_difference_as_percent_of_the_mean_size": 27.4, "mean_absolute_difference_in_changes_between_members_as_percent_of_their_mean_size": 14.9}, "rev-vdW-DF2 against r²SCAN+rVV10": {"on_each_member's_sign": {"agree": 3, "disagree": 0}, "on_each_pair's_order": {"agree": 2, "disagree": 0, "too_close_to_tell": 1}, "mean_difference": 0.08, "mean_absolute_difference_as_percent_of_the_mean_size": 12.2, "mean_absolute_difference_in_changes_between_members_as_percent_of_their_mean_size": 14.9}, "RPBE against r²SCAN+rVV10": {"on_each_member's_sign": {"agree": 0, "disagree": 3}, "on_each_pair's_order": {"agree": 2, "disagree": 1}, "mean_difference": 0.91, "mean_absolute_difference_as_percent_of_the_mean_size": 138.6, "mean_absolute_difference_in_changes_between_members_as_percent_of_their_mean_size": 63.8}, "ωB97M-V on a cluster against r²SCAN+rVV10": {"on_each_member's_sign": {"agree": 2, "disagree": 0}, "on_each_pair's_order": {"agree": 1, "disagree": 0}, "mean_difference": -0.11, "mean_absolute_difference_as_percent_of_the_mean_size": 15.4, "mean_absolute_difference_in_changes_between_members_as_percent_of_their_mean_size": 12.8}}}, {"quantity": "the reaction energy, in eV", "methods_and_checks": [{"for": ["Cl", "H"], "about": "Plane-wave PAW DFT on slabs in the DFT code, with no zero-point terms. A learned potential proposed the structures, r²SCAN+rVV10 converged them, and any other method is a single point on those. This sort of step missed our check against measurements. Against 3 measured activation energies of hydrides' and HCl's sticking on Si(001) and Ge(001), with zero-point terms added and the lowest of our mechanisms for each, r²SCAN+rVV10 was off by 0.33 eV on average (98% of their mean size), and too low in each. On the same structures the error was 0.26 eV (77%) in HSE06-D3(BJ), 0.21 eV (62%) in rev-vdW-DF2, 0.19 eV (57%) in RPBE. An apparent activation energy of sticking is only a rough measure of the saddle's energy from the gas. RPBE has no dispersion term, so can put a state that dispersion binds, as it does a large adsorbed molecule, far too high. The methods' agreement is therefore also counted without it. A value “on a cluster” is a hybrid's on the slab, corrected to the named method on a cluster that is cut from it, and so isn't independent of that hybrid's."}, {"for": ["none"], "about": "Plane-wave PAW DFT on slabs in the DFT code, with no zero-point terms. A learned potential proposed the structures, r²SCAN+rVV10 converged them, and any other method is a single point on those. This sort of step missed our check against measurements. Against 3 measured activation energies of hydrides' and HCl's sticking on Si(001) and Ge(001), with zero-point terms added and the lowest of our mechanisms for each, r²SCAN+rVV10 was off by 0.33 eV on average (98% of their mean size), and too low in each. On the same structures the error was 0.26 eV (77%) in HSE06-D3(BJ), 0.21 eV (62%) in rev-vdW-DF2, 0.19 eV (57%) in RPBE. An apparent activation energy of sticking is only a rough measure of the saddle's energy from the gas. RPBE has no dispersion term, so can put a state that dispersion binds, as it does a large adsorbed molecule, far too high. The methods' agreement is therefore also counted without it."}], "members": [{"member": "Cl", "r²SCAN+rVV10": -1.94, "HSE06-D3(BJ)": -2.08, "rev-vdW-DF2": -1.52, "RPBE": -0.88}, {"member": "H", "note": "In RPBE another of its products lies lower.", "r²SCAN+rVV10": -1.86, "HSE06-D3(BJ)": -2.04, "rev-vdW-DF2": -1.47, "RPBE": -0.85}, {"member": "none", "r²SCAN+rVV10": -1.79, "HSE06-D3(BJ)": -1.95, "rev-vdW-DF2": -1.41, "RPBE": -0.78}], "agreement": {"margin": 0.03, "all methods but RPBE": {"on_each_member's_sign": {"agree": 3, "disagree": 0}, "on_each_pair's_order": {"agree": 3, "disagree": 0}}, "all methods": {"on_each_member's_sign": {"agree": 3, "disagree": 0}, "on_each_pair's_order": {"agree": 2, "disagree": 0, "too_close_to_tell": 1}}, "HSE06-D3(BJ) against r²SCAN+rVV10": {"on_each_member's_sign": {"agree": 3, "disagree": 0}, "on_each_pair's_order": {"agree": 3, "disagree": 0}, "mean_difference": -0.16, "mean_absolute_difference_as_percent_of_the_mean_size": 8.6, "mean_absolute_difference_in_changes_between_members_as_percent_of_their_mean_size": 26.7}, "rev-vdW-DF2 against r²SCAN+rVV10": {"on_each_member's_sign": {"agree": 3, "disagree": 0}, "on_each_pair's_order": {"agree": 3, "disagree": 0}, "mean_difference": 0.397, "mean_absolute_difference_as_percent_of_the_mean_size": 21.3, "mean_absolute_difference_in_changes_between_members_as_percent_of_their_mean_size": 26.7}, "RPBE against r²SCAN+rVV10": {"on_each_member's_sign": {"agree": 3, "disagree": 0}, "on_each_pair's_order": {"agree": 2, "disagree": 0, "too_close_to_tell": 1}, "mean_difference": 1.03, "mean_absolute_difference_as_percent_of_the_mean_size": 55.1, "mean_absolute_difference_in_changes_between_members_as_percent_of_their_mean_size": 33.3}}}]}